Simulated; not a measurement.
{"subject": "a clean grain boundary", "material": "Re (hcp)", "boundary": "(11-24)[1-100] symmetric tilt boundary", "method": "Plane-wave PAW DFT in our DFT code, at 0 K, without vibrations or spin–orbit coupling. The cell is a periodic bicrystal of 56 atoms, with two equivalent boundaries about 12 Å apart. r²SCAN relaxed its atoms (to 0.01 eV/Å, from a shaken start in place of the program's test for saddles) and its third vector, with the other two held at r²SCAN's bulk lattice. The boundary's energy is the bicrystal's excess over the perfect crystal, on the same k-points in the plane. The work of separation is the energy to part one boundary into two faces in the same repeat, so it has no plastic work and no larger reconstruction. The faces are as the cut leaves them, and may keep part of the boundary. r²SCAN relaxed the faces on a coarser mesh, and their energy is on the bicrystal's. The values in PBEsol and RPBE are single points on r²SCAN's structures, scaled evenly to each method's own bulk volume. The bicrystal's mesh has 96 k-points, a Gaussian smearing of 0.15 eV is extrapolated to none, and the smooth cutoff's middle is 450 eV in r²SCAN, 450 eV in PBEsol and 450 eV in RPBE. The search for lower electronic states was on for these energies.", "search": "Potentials only proposed the structures. 6,415 trials, many with annealing, varied the grains' slide and the boundary's number of atoms, in repeats of up to 2 coincidence cells. Most ran on the learned potential NEP89, and the learned potential PET-MAD ranked the best. The first two searches, which were independent, did not end on the same energy. r²SCAN relaxed 6 candidates, and this is the lowest that ended soundly, or the simplest within 0.003 J/m² plus 0.7% of it. The cut is the weakest that the potential found among 37 flat and wavy ones, with the two weakest compared in r²SCAN.", "lab_check": "This sort missed its lab check, of clean boundaries in metals. The median of three of our higher-energy boundaries stood for a polycrystal. The energies were measured hot, and ours are at 0 K. Works of separation are unchecked.", "our_tests": "These are of samples from all our crystals. Of 62 boundaries searched again, about three times as long and from other seeds, 4 fell by 3 to 5% in energy and no other by over 1%. In 30, grains 1.7 times as thick changed the energy by 1.3% on average (at most 6.5%), and the excess volume by 0.03 Å (10% of its mean). Relaxing 13 again, with no symmetry and the program's own tolerances and test for saddles, left 12 within 0.5%, while one grain of the other transformed. On six, VASP's r²SCAN was within 3% of our DFT code's in the work of separation, and in the energy within 4%, or 0.003 J/m² for a twin of 0.02.", "geometry": {"relation": "The upper grain is the lower one turned by 180° about the boundary's normal.", "disorientation_deg": 78, "lower_grain's_directions": {"x": "[1-100]", "y": "[22-4-3]"}, "r²SCAN_lattice_constants_A": [2.758, 2.758, 4.462], "in_series": ["symmetric tilt about [1-100], at 78° (the tilt angle, which is 0° on (0001))", "twins by 180° about the boundary's normal"]}, "boundary_energy_J_m2": {"r²SCAN": 1.603, "PBEsol": 1.82, "RPBE": 1.58}, "work_of_separation_J_m2": {"r²SCAN": 5.62, "PBEsol": 5.91, "RPBE": 4.87}, "agreement": "The methods agree on the sign of the boundary's energy, and span 15% of r²SCAN's value. The methods agree on the sign of the work of separation, and span 19% of r²SCAN's value.", "r²SCAN_plain_faces": {"about": "r²SCAN relaxed the perfect crystal's slab, 14 Å thick or more and in its smallest repeat, at the flat cut on this plane that the potential found weakest. Where the grains' planes differ, it's the mean of their two slabs. The work to those faces is the work of that cleaving less the boundary's energy.", "work_of_cleaving_the_perfect_crystal_J_m2": 7.24, "work_of_separation_to_those_faces_J_m2": 5.64}, "r²SCAN_form": {"about": "A bond joins atoms within 3.32 Å. An atom is disturbed if its nearest shells, of twelve or more atoms, lie, as a root mean square, over a tenth of the shortest bond from their places in either grain. A hole's radius is the distance from its middle to the nearest nucleus. Counts are for one boundary.", "excess_volume_A3_per_A2": 0.11, "repeat_in_coincidence_cells": 1, "repeat's_area_A2": 33.9, "the_boundary's_plane_is": "a mirror", "disturbed_atoms_per_nm2": 35.4, "net_bonds_missing_per_nm2": 0.0, "bonds_cut_in_separation_per_nm2": 59.0, "shortest_distances_A": {"bicrystal": {"Re–Re": 2.49}, "bulk": {"Re–Re": 2.74}}, "roomiest_hole's_radius_A": {"bicrystal": 1.98, "bulk": 1.94}}, "r²SCAN_sites": {"about": "The 6 most disturbed of the boundary's unlike sites, and then the bulk's.", "columns": ["element", "height_over_the_boundary_A", "in_each_repeat", "bonds", "shortest_bond_A", "mean_bond_A", "voronoi_volume_A3", "bader_charge_e"], "rows": [["Re", 0.0, 2, 9, 2.49, 2.57, 13.3, -0.08], ["Re", 0.0, 2, 15, 2.54, 2.95, 16.7, 0.04], ["Re", 1.43, 4, 12, 2.55, 2.77, 14.8, -0.04], ["Re", 2.26, 4, 12, 2.49, 2.78, 14.8, -0.03], ["Re", 2.99, 4, 12, 2.62, 2.79, 15.2, 0.05], ["Re", 4.04, 4, 12, 2.63, 2.75, 14.6, 0.01], ["Re", "bulk", null, 12, 2.74, 2.75, 14.7, 0.0]]}, "r²SCAN_other_forms": [{"repeat_in_coincidence_cells": 2, "boundary_energy_J_m2": 1.653, "excess_volume_A3_per_A2": 0.21}, {"repeat_in_coincidence_cells": 2, "boundary_energy_J_m2": 1.672, "excess_volume_A3_per_A2": 0.26}], "r²SCAN_structure": {"about": "The relaxed bicrystal, in Cartesian Å. One boundary lies at z = 12.25, and the other at about 0.", "cell": [[4.777, 0.0, 0.0], [0.0, 7.095, 0.0], [0.0, 0.0, 24.497]], "atoms": ["Re 4.29 0.86 0.00", "Re 0.38 5.53 0.00", "Re 2.01 1.99 0.00", "Re 2.88 4.41 0.00", "Re 2.71 6.55 1.43", "Re 4.46 3.00 1.43", "Re 0.47 0.45 2.26", "Re 1.92 4.00 2.26", "Re 4.37 5.18 2.99", "Re 2.80 1.64 2.99", "Re 2.01 6.14 4.04", "Re 0.38 2.59 4.04", "Re 2.81 3.72 4.83", "Re 4.36 0.17 4.83", "Re 0.39 4.81 5.63", "Re 2.00 1.26 5.63", "Re 2.77 5.83 6.62", "Re 4.39 2.29 6.62", "Re 1.97 3.38 7.42", "Re 0.42 6.92 7.42", "Re 2.77 0.96 8.21", "Re 4.39 4.50 8.21", "Re 1.98 5.46 9.26", "Re 0.41 1.91 9.26", "Re 2.86 3.10 9.98", "Re 4.31 6.65 9.98", "Re 2.07 0.54 10.82", "Re 0.32 4.09 10.82", "Re 2.76 5.11 12.25", "Re 1.90 2.68 12.25", "Re 0.49 6.23 12.25", "Re 4.40 1.56 12.25", "Re 2.07 0.54 13.67", "Re 0.32 4.09 13.67", "Re 4.31 6.65 14.51", "Re 2.86 3.10 14.51", "Re 0.41 1.91 15.24", "Re 1.98 5.46 15.24", "Re 2.77 0.96 16.29", "Re 4.39 4.50 16.29", "Re 1.97 3.38 17.08", "Re 0.42 6.92 17.08", "Re 4.39 2.29 17.87", "Re 2.77 5.83 17.87", "Re 2.00 1.26 18.87", "Re 0.39 4.81 18.87", "Re 2.81 3.72 19.67", "Re 4.36 0.17 19.67", "Re 2.01 6.14 20.46", "Re 0.38 2.59 20.46", "Re 2.80 1.64 21.51", "Re 4.37 5.18 21.51", "Re 1.92 4.00 22.23", "Re 0.47 0.45 22.23", "Re 2.71 6.55 23.07", "Re 4.46 3.00 23.07"]}, "run_times": ["search for the boundary's low forms, on the learned potential NEP89 (in LAMMPS) and the learned potential PET-MAD, 4 runs: 769 to 1,128 s each on 16 vCPUs (AMD EPYC).", "r²SCAN relaxation of the bulk, in our DFT code (2 atoms): 26 s on 16 vCPUs (AMD EPYC).", "r²SCAN relaxation of one form of the boundary, with single points of it and of the perfect crystal, in our DFT code, 6 runs (54 to 116 atoms): 194 to 826 s each on 16 vCPUs (AMD EPYC 9755, Intel Xeon).", "r²SCAN single points of the bicrystal and the perfect crystal, in our DFT code (56 atoms): 618 s on 16 vCPUs (Intel Xeon).", "search for the weakest cut, on the learned potential PET-MAD (56 atoms): 79 s on 16 vCPUs (AMD EPYC).", "r²SCAN relaxation and single point of the cleaved cell, in our DFT code, 3 runs (34 to 56 atoms): 482 to 797 s each on 16 vCPUs (AMD EPYC, Intel Xeon).", "PBEsol relaxation of the bulk, in our DFT code (2 atoms): 17 s on 16 vCPUs (AMD EPYC).", "PBEsol single points of the bicrystal and the perfect crystal, in our DFT code (56 atoms): 489 s on 16 vCPUs (Intel Xeon).", "PBEsol single point of the cleaved cell, in our DFT code (56 atoms): 189 s on 16 vCPUs (AMD EPYC).", "RPBE relaxation of the bulk, in our DFT code (2 atoms): 18 s on 16 vCPUs (AMD EPYC).", "RPBE single points of the bicrystal and the perfect crystal, in our DFT code (56 atoms): 155 s on 16 vCPUs (Intel Xeon).", "RPBE single point of the cleaved cell, in our DFT code (56 atoms): 236 s on 16 vCPUs (Intel Xeon).", "r²SCAN single points of the bicrystal and the perfect crystal, in our DFT code, 2 runs (108 to 110 atoms): 643 to 826 s each on 32 vCPUs (AMD EPYC, Intel Xeon).", "search for the perfect crystal's weakest flat cut, on the learned potential PET-MAD (34 atoms): 43 s on 8 vCPUs (AMD EPYC)."]}